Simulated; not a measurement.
{"formula": "VMn2CoIr2Ga2", "space_group": "P-4m2", "property": "electric field gradients and quadrupole couplings", "method": {"name": "r²SCAN", "program": "dft", "known_error": "These runs use the DFT code's usual PAW data, as the ground state did."}, "notes": ["The gradients are for atoms at rest. Vzz is the tensor's principal value of largest size. A coupling is the size of eQVzz/h, for the isotope's tabulated quadrupole moment Q (Stone, IAEA, INDC(NDS)-0833, 2021). A site's number counts its element's sites in the structure's order.", "Spin–orbit coupling is left out, which can move the gradients at and beside Ir. In our tests it moved some heavy elements' by next to nothing, and Bi's in Bi₂Se₃ by over half.", "The gradients are those of the magnetic state, whose order, uneven filling of the orbitals or slight distortion can give a site a gradient or an asymmetry that the structure's symmetry forbids. Where it makes a site's atoms differ, the largest is given. An NQR line leaves out the hyperfine field of that order, which would split it.", "The remaining notes are on the crystal's structure and ground state.", "r²SCAN can give a metal moments that are too large, or that the real one lacks, and can choose the wrong order."], "caution": "Some of these results are doubtful; see the notes after them.", "values": {"sites": {"V": {"Vzz_1e21_V_per_m2": -0.11, "asymmetry": 0.0, "isotope": "51V", "quadrupole_coupling_size_MHz": 0.135, "highest_NQR_line_MHz": 0.029}, "Mn": {"Vzz_1e21_V_per_m2": -0.45, "asymmetry": 0.94, "isotope": "55Mn", "quadrupole_coupling_size_MHz": 3.62, "highest_NQR_line_MHz": 0.968}, "Co": {"Vzz_1e21_V_per_m2": 0.38, "asymmetry": 0.0, "isotope": "59Co", "quadrupole_coupling_size_MHz": 3.9, "highest_NQR_line_MHz": 0.837}, "Ir1": {"Vzz_1e21_V_per_m2": 1.88, "asymmetry": 0.0, "Vzz_axis": "along c", "isotope": "191Ir", "quadrupole_coupling_size_MHz": 37.0, "highest_NQR_line_MHz": 18.5}, "Ir2": {"Vzz_1e21_V_per_m2": 0.06, "asymmetry": 0.0, "Vzz_axis": "along c", "isotope": "191Ir", "quadrupole_coupling_size_MHz": 1.24, "highest_NQR_line_MHz": 0.619}, "Ga": {"Vzz_1e21_V_per_m2": 1.23, "asymmetry": 0.87, "isotope": "69Ga", "quadrupole_coupling_size_MHz": 5.1, "highest_NQR_line_MHz": 2.86}}}, "structure": {"cell": {"a": 4.217, "c": 6.021}, "sites": [["V", "1a", 0, 0, 0], ["Mn", "2g", 0, 0.5, 0.2522], ["Co", "1c", 0.5, 0.5, 0.5], ["Ir", "1b", 0.5, 0.5, 0], ["Ir", "1d", 0, 0, 0.5], ["Ga", "2g", 0, 0.5, 0.734]], "relaxed_in": "r²SCAN", "starting_structure": "a calculated one from the Open Quantum Materials Database"}, "ground_state": {"method": "r²SCAN", "program": "dft", "energy_above_hull_meV_per_atom": 0, "magnetic_order": "ferrimagnetic"}, "notes_on_the_results": {"notes": ["At Ir2, a coarser mesh of k-points changes the gradient by 12%.", "By Löwdin's projections in the DFT code, Ir1's d orbitals hold 8.11 electrons, and dxy + dx²−y² − (dxz + dyz)/2 − dz² is −0.03, with z along the axis of Vzz; Ir2's d orbitals hold 8.15 electrons, and dxy + dx²−y² − (dxz + dyz)/2 − dz² is +0.03, with z along the axis of Vzz. These counts move charge from anions to cations, so they compare only between sites with like neighbours, and to about 0.03 electron. A positive imbalance makes Vzz more positive, but uneven p orbitals, which aren't counted, often outweigh it.", "The gradient at Ir1 and Ir2 is less sure than the known error says.", "At V, Mn, Co and Ga, a coarser mesh of k-points may change the gradient by up to a quarter, or by 0.04 × 10²¹ V/m² where it is small.", "Where the asymmetry is near 1, Vzz's sign and axis say little."]}, "run_times": {"this_property": ["r²SCAN single point with electric field gradients (8 atoms, 3,528 k-points, spin-polarised): 86 s on 16 vCPUs (Intel Xeon).", "r²SCAN single point with electric field gradients on a coarser k-mesh as a check (8 atoms, 1,694 k-points, spin-polarised): 2.1 min on 4 vCPUs (Intel Xeon).", "r²SCAN single point (8 atoms, 810 k-points, spin-polarised): 90 s on 4 vCPUs (AMD EPYC).", "Together these used 37 vCPU-minutes."]}}